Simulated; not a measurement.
{"formula": "Ni5SiS2", "space_group": "I4/mmm", "property": "one free layer's structure and bands, and the energy to peel it off the crystal", "method": {"name": "r²SCAN+rVV10", "program": "dft", "known_error": "Layers with moments or a Hubbard U are all but untested against measurement, and in our tests of r²SCAN+rVV10 on others its exfoliation energies lay within the wide scatter of measurements for three crystals and 35% under the one measurement for a fourth, and of gapless layers only graphene has been compared, whose work function it put 0.3 eV too low."}, "notes": ["The layer's values leave out spin–orbit coupling.", "The free layer keeps the order of spins that it has within the crystal, and no other was tried.", "r²SCAN can give a metal moments that the real one lacks, so the layer's may be false, and so may the bands that it has with them.", "The shortest contact between the crystal's layers is S–S.", "The layer was relaxed with about 14 Å of vacuum between its images, keeping its symmetry, and wasn't tested for distortions or unstable vibrations. Its cell is converged to about 0.3% by its stress, with any steps made between relaxations in fixed cells.", "The space group and the ground state are the bulk crystal's, as are the sizes of the errors in the later notes, though their warnings about the method hold for the layer too."], "caution": "The crystal's structure or ground state is in some doubt; see the notes after the results.", "structure": {"free_layer": {"layer_group_in_its_standard_setting": "p4/mmm", "cell": {"a": 3.501, "b": 3.501, "gamma": 90.0}, "columns": ["element", "x", "y", "height_Å", "moment_within_its_sphere_μB"], "atoms": [["Ni", 0.0, 0.5, -1.705, -0.28], ["Ni", 0.5, 0.0, -1.705, -0.28], ["Ni", 0.0, 0.0, 0.0, 0.0], ["Ni", 0.0, 0.5, 1.705, 0.28], ["Ni", 0.5, 0.0, 1.705, 0.28], ["Si", 0.5, 0.5, 0.0, 0.0], ["S", 0.0, 0.0, -3.028, -0.05], ["S", 0.0, 0.0, 3.028, 0.05]], "relaxed_in": "r²SCAN+rVV10"}, "bulk_crystal": {"cell": {"a": 3.501, "c": 17.006}, "sites": [["Ni", "2a", 0, 0, 0], ["Ni", "8g", 0, 0.5, 0.1002], ["Si", "2b", 0, 0, 0.5], ["S", "4e", 0, 0, 0.1779]], "relaxed_in": "r²SCAN+rVV10", "starting_structure": "a guess, made by putting other elements into a known structure and scaling its cell"}}, "values": {"exfoliation_energy_meV_per_Å2": 30.2, "exfoliation_energy_meV_per_atom": 46, "layer_band_gap_eV": 0.0, "layer_states_at_fermi_level_per_eV_per_atom": 0.4, "layer_work_function_eV": 5.31, "layer_magnetic_order": "antiferromagnetic", "layer_thickness_between_outermost_nuclei_Å": 6.06, "layer_strain_when_freed_percent": 0.0, "layer_spacing_in_the_crystal_Å": 8.5, "shortest_contact_between_layers_Å": 3.48}, "ground_state": {"method": "r²SCAN+rVV10", "program": "dft", "energy_above_hull_meV_per_atom": 7, "magnetic_order": "antiferromagnetic", "kind_of_order_is_decided_in_this_method": false}, "notes_on_the_results": {"notes": ["The remaining notes are on the crystal's structure and ground state.", "The magnetic order is undecided, since the lowest states are too close to rank with confidence. DFT often gives a metal weak moments that the real one lacks, so this one's may not be real."]}, "run_times": {"this_property": ["r²SCAN+rVV10 single point, 2 runs (8 atoms, 2,048 k-points, spin-polarised): 72 s to 3.7 min each on 16 vCPUs (Intel Xeon).", "r²SCAN+rVV10 single point, 2 runs (8 atoms, 256 k-points, spin-polarised, cell with vacuum): 34 to 55 s each on 4 vCPUs (Intel Xeon).", "r²SCAN+rVV10 relaxation in a fixed cell, 2 runs (8 atoms, 256 k-points, spin-polarised, cell with vacuum): 24 s (3 steps) and 26 s (4 steps) on 16 vCPUs (Intel Xeon).", "r²SCAN+rVV10 single point with band energies (8 atoms, 256 k-points, bands at 120 k-points, spin-polarised, cell with vacuum): 16 s on 16 vCPUs (Intel Xeon).", "Together these used 1.7 vCPU-hours."]}}